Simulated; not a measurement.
{"formula": "Ce2Cu5Zn2", "space_group": "R-3m", "property": "orbital make-up of the electronic states", "method": {"name": "r²SCAN, with Löwdin's projections of the states", "program": "our DFT code", "known_error": "In our tests on 61 crystals, our DFT code and VASP agreed within 0.05 eV on a centre and 1 point on a share nine times in ten, but another choice of orbitals often changes a share by 10 to 60% of itself, and typically moves a centre by 0.1 eV, or by 0.3 for an early metal's d and 0.7 for a metal's p."}, "notes": ["Our DFT code projects the states on free atoms' orbitals, made orthogonal by Löwdin's method, and our own script averages over energy, so counts and shares are approximate.", "A shell's centre is the mean energy of the middle 80% of its filled states, over all its element's atoms, and its marks are the means around their 10% and 90% points. Its count includes its share of the bonds, so a formally empty shell has one too.", "In our tests against measurement (in arXiv:1505.05245 and arXiv:2007.11150), r²SCAN put the d states of Zn and Cd 1.6 to 3.2 eV too high.", "Energies are from the Fermi level, and states are counted down to −12 eV, or −17 for Ce 5d and Zn 3d. A shell may have gaps between its marks, so its centre is a mean and needn't be a level. Weight in a distant band can pull a mark far out, and the centre too.", "Densities of states are of both spins, and are converged to about 5%, except beside narrow peaks and in dips. Those at the Fermi level are averaged over about 0.1 eV, so beside a steep edge they take in its tail.", "The rest of the states lies in shells that aren't named, such as most elements' outer s, or in no orbital, as between the atoms. Most metals' empty p shells aren't projected on, so their neighbours' counts and shares take in part of that weight.", "The d shell of Ce is wide enough to take in part of the neighbours' states, so its weight in the filled states and at the Fermi level can be too high.", "These states are calculated without spin–orbit coupling, which would split Ce 4f.", "The remaining notes are on the crystal's structure and ground state.", "r²SCAN leaves the 4f electron of trivalent Ce at the Fermi level, which can make an insulator a metal. A partly filled 4f shell has several states in r²SCAN, and a calculation can end in one that is up to 0.1 eV per atom above the lowest.", "r²SCAN can give a metal moments that are too large, or that the real one lacks, and can choose the wrong order."], "caution": "The crystal's structure or ground state is in some doubt; see the notes after the results.", "values": {"filled_shells": {"Ce 5d": {"electrons_per_atom": 2.8, "centre_eV": -2.21, "lower_mark_eV": -5.5, "upper_mark_eV": -0.2}, "Ce 4f": {"electrons_per_atom": 1.1, "centre_eV": -0.37, "lower_mark_eV": -2.1, "upper_mark_eV": -0.1}, "Cu 3d": {"electrons_per_atom": 9.7, "centre_eV": -3.11, "lower_mark_eV": -4.0, "upper_mark_eV": -2.2}, "Zn 3d": {"electrons_per_atom": 9.9, "centre_eV": -7.38, "lower_mark_eV": -7.8, "upper_mark_eV": -7.0}}, "states_at_the_fermi_level_per_eV_per_atom": 0.76, "mean_states_per_eV_per_atom_in_ranges_from_the_fermi_level": {"−1.5 to 0 eV": 0.65, "−0.3 to 0 eV": 1.03, "0 to 0.3 eV": 0.74, "0 to 1.5 eV": 1.56}, "shares_at_the_fermi_level_percent": {"Ce 4f": 35, "Ce 5d": 32, "Cu 3d": 9, "the rest": 23}, "states_at_the_fermi_level_per_eV_per_atom_of_its_element": {"Ce 5d": 1.11, "Ce 4f": 1.2, "Cu 3d": 0.12, "Zn 3d": 0.013}}, "structure": {"cell": {"a": 5.217, "c": 37.738}, "sites": [["Ce", "6c", 0, 0, 0.3475], ["Ce", "6c", 0, 0, 0.4452], ["Cu", "6c", 0, 0, 0.1119], ["Cu", "6c", 0, 0, 0.2228], ["Cu", "18h", 0.1649, 0.8351, 0.9421], ["Zn", "3a", 0, 0, 0], ["Zn", "9d", 0.5, 0, 0.5]], "relaxed_in": "r²SCAN", "starting_structure": "a calculated one from the Materials Project"}, "ground_state": {"method": "r²SCAN", "program": "our DFT code", "energy_above_hull_meV_per_atom": 32, "magnetic_order": "ferrimagnetic", "kind_of_order_is_decided_in_this_method": false}, "notes_on_the_results": {"notes": ["Within 1.5 eV of the Fermi level the density of states, per eV and atom and averaged over about 0.1 eV, is highest (3.50) at the upper end of that range. Within 1.5 eV of the Fermi level it is lowest (0.36) at −1.10 eV.", "The remaining notes are on the crystal's structure and ground state.", "The magnetic order is undecided, since the lowest states are too close to rank with confidence.", "The magnetic order is in doubt, since the runs that ranked the orders may have filled the orbitals differently.", "A distortion to a lower symmetry strains the crystal by up to 0.3% and shifts atoms by up to 0.02 Å, which is averaged out in the structure that is given."]}, "run_times": {"this_property": ["Our DFT code, r²SCAN single point with density of states (36 atoms, 196 k-points, 1,352-point k-mesh for the density of states, spin-polarised): 1.9 h on 16 vCPUs (AMD EPYC)."]}}